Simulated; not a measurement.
{"formula": "C11H8Br2", "space_group": "P2_1", "property": "refractive index and optical absorption", "method": {"name": "r²SCAN+rVV10 by independent particles, moved to HSE06's gap, without excitons, local fields, phonons or spin–orbit coupling", "program": "dft", "known_error": "In our tests on three crystals of molecules or rare-gas atoms the refractive index was 6 to 9% too high, partly because their relaxed cells are denser than the measured ones."}, "notes": ["Local fields, which are strong in a molecule or a molecular ion, would lower the index most along its bonds, and can halve the birefringence.", "The onsets rest on HSE06's gap, which is too narrow in such crystals, and leave out excitons, which lower a real edge and so take back much of that error, or reverse it. In our two tests, that gap lay 0.3 and 0.4 eV above the measured edge of absorption.", "Coordinates of k are in the reciprocal axes of the conventional cell.", "The remaining notes are on the crystal's structure and ground state.", "In a crystal of molecules, the gap in r²SCAN+rVV10 was typically 35 to 45% narrower than by G₀W₀ in our tests."], "caution": "Some of these results are doubtful; see the notes after them.", "values": {"refractive_index_at_long_wavelengths": 1.93, "electronic_permittivity": 3.79, "refractive_index_at_589_nm": 2.05, "refractive_index_at_589_nm_by_polarisation": {"at 28° from a": 1.66, "along b": 1.99, "at 18° from c": 2.5}, "birefringence_at_long_wavelengths": 0.62, "birefringence_at_589_nm": 0.846, "abbe_number": 8.1, "onset_of_direct_absorption_at_1_per_μm_eV": 3.26, "onset_above_band_gap_eV": 0.22, "onset_of_direct_absorption_at_10_per_μm_eV": 3.26, "direct_absorption_at_589_nm_per_μm": 0, "efficiency_of_an_ideal_solar_cell_0.5_μm_thick_by_direct_absorption_percent": 2.2}, "structure": {"cell": {"a": 4.229, "b": 15.397, "c": 7.763, "beta": 100.48}, "sites": [["C", "2a", 0.0138, 0, 0.2217], ["C", "2a", 0.0377, 0.5518, 0.6399], ["C", "2a", 0.0698, 0.1368, 0.3687], ["C", "2a", 0.1069, 0.8847, 0.939], ["C", "2a", 0.1707, 0.0319, 0.0904], ["C", "2a", 0.2239, 0.1714, 0.2407], ["C", "2a", 0.2298, 0.9751, 0.9477], ["C", "2a", 0.2723, 0.1188, 0.1031], ["C", "2a", 0.3921, 0.0018, 0.8209], ["C", "2a", 0.4597, 0.9477, 0.6868], ["C", "2a", 0.477, 0.4012, 0.4279], ["H", "2a", 0.0697, 0.4335, 0.7812], ["H", "2a", 0.1296, 0.3778, 0.0271], ["H", "2a", 0.1151, 0.8541, 0.8141], ["H", "2a", 0.1599, 0.5258, 0.5402], ["H", "2a", 0.3094, 0.2379, 0.2488], ["H", "2a", 0.3958, 0.147, 0.0061], ["H", "2a", 0.4259, 0.3608, 0.5309], ["H", "2a", 0.4811, 0.0679, 0.8201], ["Br", "2a", 0.0035, 0.7065, 0.4399], ["Br", "2a", 0.3806, 0.8074, 0.1133]], "relaxed_in": "r²SCAN+rVV10", "starting_structure": "a measured one from the Crystallography Open Database"}, "ground_state": {"method": "r²SCAN+rVV10", "program": "dft", "energy_above_hull_meV_per_atom": 268, "magnetic_order": "none"}, "notes_on_the_results": {"notes": ["Every transition is moved up by 0.67 eV, which makes the least direct gap 3.26 eV, as in HSE06. The band gap in HSE06 is 3.04 eV, and without phonons nothing is absorbed between the two.", "The transition across r²SCAN+rVV10's least direct gap, at a point near k = (0.1, 0, −0.04), is allowed: its Kane energy 2|p|²/m is 1.53 eV, as a mean over polarisations. Another strong transition lies only 0.09 eV higher, and isn't counted.", "The polarisations' onsets lie close together: their spread, from where one reaches 1 per μm to where all do, is 0.08 eV.", "Up to 10 eV, the mean ε₂, smoothed by 0.1 eV, has 5 peaks, of which the lowest in energy and the most prominent are 8.5 at 3.4 eV, 3.1 at 4.9 eV, 2.9 at 5.9 eV and 2.6 at 7.8 eV.", "The mean indices, the absorption, its onsets and the efficiency are from n and k averaged over the three principal polarisations, whose permittivities are the eigenvalues of the complex tensor. The electronic permittivity is the mean of those eigenvalues in the static limit, and so needn't be the mean index squared.", "Sunlight (AM1.5G) offers 1.7 mA/cm² above the band gap of 3.04 eV, of which a film 500 nm thick on a mirror, with no reflection at its front, absorbs 0.9 by direct transitions. With only the radiative loss of a perfect absorber with that gap, a film's efficiency would be 2.2%.", "At photon energies where a polarisation has a negative ε₁ and an ε₂ under 0.05, it reflects light and hardly absorbs it, so its k counts as zero in the absorption, the onsets and the efficiency."]}, "run_times": {"this_property": ["HSE06 single point with band energies (42 atoms, 24 k-points, bands at 6 k-points): 18 s on 32 vCPUs (AMD EPYC).", "r²SCAN+rVV10 single point with independent-particle optics (42 atoms, 36 k-points, 18-point k-mesh for the optics, 179 bands, k·p interpolation between the k-points): 23 s on 16 vCPUs (AMD EPYC).", "r²SCAN+rVV10 single point with independent-particle optics (42 atoms, 36 k-points, 1 k-point for the optics, 62 empty bands): 29 s on 16 vCPUs (Intel Xeon).", "Together these used 23 vCPU-minutes."]}}